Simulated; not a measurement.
{"formula": "N2TeSe2", "space_group": "C2/m", "property": "phonon spectrum", "method": {"name": "harmonic phonons by finite displacements in r²SCAN+rVV10", "program": "Our DFT code for the forces and phonopy 4.13 for the interpolation, with our own scripts for the force constants and sums", "known_error": "In our tests of r²SCAN, 11 of 136 crystals with a measured structure had an imaginary mode, and in 7 crystals whose lowest mode was at 20i to 73i cm⁻¹, VASP's lay within 9 cm⁻¹ of it."}, "notes": ["The force constants are from frozen waves at 6 distinct wavevectors, on a superlattice that is at least 7 Å across.", "The LO–TO splitting is from Born charges and ε∞ found by perturbation theory in our DFT code with r²SCAN.", "The zone's boundary is listed only where a wave doubles the cell.", "A negative frequency is an imaginary one.", "Wavevectors q are in the reciprocal axes of the conventional cell.", "The values leave out spin–orbit coupling.", "The remaining notes are on the crystal's structure and ground state.", "Without spin–orbit coupling, a narrow gap in r²SCAN+rVV10 of a compound of Sb, Te, Hg or Tl can be too wide as well as too narrow.", "With spin–orbit coupling a gap in r²SCAN+rVV10 is usually too narrow, so it needn't be nearer the real one than the gap without."], "caution": "Some of these results are doubtful; see the notes after them.", "values": {"has_imaginary_modes": true, "most_imaginary_frequency_cm-1": -19, "most_imaginary_at": "q = (1/2, 1/2, 1/2)", "highest_frequency_cm-1": 2398, "optical_frequencies_at_gamma_cm-1": [24, 42, 70, 77, 77, 107, 117, 140, 141, 169, 228, 2397], "frequencies_at_zone_boundary_cm-1": {"q = (1/2, 1/2, 1/2)": [-19, 31, 47, 48, 69, 73, 76, 95, 109, 120, 130, 135, 154, 206, 2397], "q = (1, 0, 1/2)": [-16, 45, 48, 64, 65, 74, 74, 90, 99, 110, 131, 135, 153, 207, 2398], "q = (0, 0, 1/2)": [7, 12, 18, 24, 44, 70, 72, 73, 109, 118, 140, 141, 169, 229, 2397], "q = (1/2, 1/2, 0)": [24, 27, 43, 49, 59, 73, 83, 96, 110, 118, 130, 136, 153, 206, 2397], "q = (1, 0, 0)": [41, 46, 47, 51, 61, 73, 76, 92, 100, 110, 131, 135, 153, 206, 2398]}, "dispersion_cm-1": {"(ζ, 0, 0)": {"ζ = 0": [0, 0, 0, 24, 42, 76, 77, 107, 117, 140, 141, 169, 185, 228, 2397], "ζ = 1/4*": [19, 31, 38, 39, 66, 71, 74, 106, 114, 138, 149, 164, 213, 221, 2397], "ζ = 1/2*": [30, 30, 48, 61, 64, 67, 100, 104, 105, 133, 133, 155, 195, 224, 2398], "ζ = 3/4*": [28, 39, 55, 61, 63, 70, 91, 95, 99, 113, 131, 148, 162, 213, 2398], "ζ = 1": [41, 46, 47, 51, 61, 73, 76, 92, 100, 110, 131, 135, 153, 206, 2398]}, "(0, ζ, 0)": {"ζ = 0": [0, 0, 0, 24, 46, 70, 77, 107, 117, 140, 141, 169, 190, 228, 2397], "ζ = 1/4*": [-29, 27, 33, 37, 67, 68, 72, 108, 117, 137, 159, 167, 205, 217, 2397], "ζ = 1/2*": [24, 26, 44, 49, 53, 63, 70, 103, 111, 125, 131, 145, 164, 190, 2397], "ζ = 3/4*": [28, 35, 52, 55, 64, 69, 86, 94, 95, 103, 133, 136, 161, 176, 2398], "ζ = 1": [41, 46, 47, 51, 61, 73, 76, 92, 100, 110, 131, 135, 153, 206, 2398]}, "(0, 0, ζ)": {"ζ = 0": [0, 0, 0, 24, 42, 70, 77, 77, 107, 117, 140, 141, 169, 229, 2397], "ζ = 1/8*": [3, 4, 7, 24, 43, 70, 76, 76, 107, 117, 140, 141, 169, 229, 2397], "ζ = 1/4*": [5, 8, 13, 24, 43, 70, 74, 75, 108, 118, 140, 141, 169, 229, 2397], "ζ = 3/8*": [6, 11, 17, 24, 44, 70, 72, 73, 108, 118, 140, 141, 169, 229, 2397], "ζ = 1/2": [7, 12, 18, 24, 44, 70, 72, 73, 109, 118, 140, 141, 169, 229, 2397]}}, "density_of_states": {"bin_width_cm-1": 200, "percent_of_modes": [86, 6, 0, 0, 0, 0, 0, 0, 0, 0, 0, 7], "percent_imaginary": 1.4}, "mean_frequency_cm-1": null, "zero_point_energy_meV_per_atom": null, "vibrational_entropy_J_per_K_mol_atoms": null, "isochoric_heat_capacity_J_per_K_mol_atoms": null}, "structure": {"cell": {"a": 6.804, "b": 3.933, "c": 10.705, "beta": 115.6}, "sites": [["N", "4i", 0.4481, 0.5, 0.5273], ["Te", "2a", 0, 0, 0], ["Se", "4i", 0.4502, 0, 0.1717]], "relaxed_in": "r²SCAN+rVV10", "starting_structure": "a calculated one from the Alexandria database"}, "ground_state": {"method": "r²SCAN+rVV10", "program": "our DFT code", "energy_above_hull_meV_per_atom": 33, "magnetic_order": "none"}, "notes_on_the_results": {"notes": ["There are imaginary modes at 2 of the 6 wavevectors that were calculated. The lowest calculated mode is 19i cm⁻¹ at q = (1/2, 1/2, 1/2). It has 71% of its kinetic energy on N, 18% on Se and 11% on Te. N moves furthest. So the crystal would probably distort at 0 K, unless zero-point motion prevents it. Heat can make such a structure stable, which harmonic phonons can't show. The interpolation between the waves goes down to 31i cm⁻¹, which may be its own error.", "The optical frequencies at Γ are without the shift of the longitudinal modes, which takes none above the highest.", "The sums over the modes don't count as values, since they need every mode to be real. With every imaginary mode, which is 1.4% of all, taken as a real one of the same size, the sums over the zone give a mean frequency of 251 cm⁻¹, a zero-point energy of 46.6 meV per atom, and at 298 K an entropy of 45.8 and a heat capacity of 22.7 J/(K·mol of atoms). The lowest gap in the spectrum runs from 229 to 2397 cm⁻¹.", "The dispersion's lines are in the reciprocal axes of the conventional cell, and run from Γ up to the wave that doubles the primitive cell. A point with * is interpolated, which is least sure for the lowest branches, and can make a real mode imaginary. At ζ = 0 the longitudinal modes have their shift for that direction. On a superlattice under 10 Å across, a low mode with * can be off by half or more, as one was in our test of HfVGe. A mode with * that lies below the lowest calculated one may be the interpolation's own error. Here the interpolation may well make the lowest modes too soft.", "The remaining notes are on the crystal's structure and ground state.", "The crystal's relaxation moved far from the starting structure."]}, "run_times": {"this_property": ["Our DFT code, r²SCAN+rVV10 single point (5 atoms, 432 k-points): 16 s on 4 vCPUs (AMD EPYC).", "Our DFT code, r²SCAN+rVV10 single point, 48 runs: from 11 s (5 atoms, 432 k-points) to 30 s (10 atoms, 216 k-points) on 16 vCPUs (AMD EPYC), summing to 16 min.", "Our DFT code, r²SCAN DFPT permittivity and Born charges with their ground state (5 atoms, 192 k-points, 400-point k-mesh for the density and further k-points of its own for the field's response): 53 s on 16 vCPUs (AMD EPYC).", "phonopy, phonon spectrum and thermal properties from given force constants (5 atoms): 2 s on 4 vCPUs (AMD EPYC).", "phonopy, phonon density of states from given force constants (5 atoms): 2 s on 4 vCPUs (AMD EPYC).", "phonopy, phonon dispersion from given force constants (5 atoms): 1 s on 4 vCPUs (AMD EPYC).", "Together these used 4.6 vCPU-hours."]}}